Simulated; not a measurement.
{"formula": "Al2CrS4", "space_group": "I-4", "property": "magnetic ordering temperature, exchange couplings and magnons", "method": {"name": "r²SCAN fit to collinear orders' energies, with a classical Monte Carlo", "program": "The DFT code and UppASD 6.0.2", "known_error": "On insulators in our tests, it came within a quarter of the measured ordering temperature for 8 of 17, and was mostly too high."}, "notes": ["These values belong to the calculated collinear order, which may well not be the real one, and another order would have others.", "The couplings are from the energies of collinear orders, with the relaxed crystal held. 12 runs were made, in cells of up to 28 atoms. The k-meshes have 32 to 75 points.", "The Curie–Weiss temperature is much rougher than an ordering temperature, and can have the wrong sign where couplings compete.", "A coupling's neighbours are the number of such pairs that an atom of its first site has, on average.", "With the same couplings, quantum spins S would have mean-field and Curie–Weiss temperatures (S + 1)/S times as large as these classical ones.", "For Cr, Mn, Fe and Ni, r²SCAN's couplings are about 1.2 to 2.2 times too strong (judging by Alaei et al., arXiv:2504.15764). Classical spins order too low, which partly hides that in the temperature.", "The remaining notes are on the crystal's structure and ground state.", "r²SCAN can choose the wrong magnetic order, or give one to a crystal that really has none."], "caution": "Some of these results are doubtful; see the notes after them.", "structure": {"cell": {"a": 5.701, "c": 9.43}, "sites": [["Al", "2a", 0, 0, 0], ["Al", "2c", 0, 0.5, 0.25], ["Cr", "2b", 0, 0, 0.5], ["S", "8g", 0.2265, 0.2494, 0.1253]], "relaxed_in": "r²SCAN", "starting_structure": "a calculated one from the Alexandria database"}, "values": {"neel_temperature_K": null, "mean_field_temperature_K": null, "curie_weiss_temperature_K": -6.2, "model_keeps_the_order": null, "magnon_bandwidth_meV": null, "mean_spins_with_what_they_induce_μB": {"Cr": 4.0}, "chief_couplings": [{"pair": "Cr–Cr", "distance_Å": 5.7, "neighbours": 4, "spins": "half opposed", "J_meV": -0.46}, {"pair": "Cr–Cr", "distance_Å": 6.2, "neighbours": 8, "spins": "half opposed", "J_meV": 0.28}, {"pair": "Cr–Cr", "distance_Å": 8.06, "neighbours": 4, "spins": "opposed", "J_meV": -0.5}]}, "ground_state": {"method": "r²SCAN", "program": "dft", "energy_above_hull_meV_per_atom": 64, "magnetic_order": "antiferromagnetic"}, "notes_on_the_results": {"notes": ["They are fitted to E = −Σ J e·e over pairs of unit vectors, so a positive J favours parallel spins. There are 3 couplings, out to 8.1 Å, which take in those of longer bonds. The fit misses the energies by 0.13 meV per spin, where those energies span 4.1 meV per spin. So large a misfit could hide weak couplings that matter, so the results are rough.", "All of one atom's couplings add up to: Cr +2.02 meV. In such a sum each counts as positive where it favours this order. In the model, parallel spins lie 1.8 meV per spin above this order, with the structure held.", "Cooled in UppASD, the model ends in a spiral or canted state, 0.11 meV per spin below this order. That gain is 9.6% of the cooled state's energy. In that state the Cr–Cr pairs at 6.20 Å that are opposed in this order have a mean cosine of +0.15, and the Cr–Cr pairs at 6.20 Å that are parallel in this order have a mean cosine of +0.22. The gain is under twice what the fit misses its own energies by, so it doesn't show which state is really lower.", "In a classical Monte Carlo (UppASD) the cooled state orders at 4.6 K, against 8.5 K in mean field. Since that state isn't the collinear order that was calculated, neither of its temperatures is given as a value.", "The remaining notes are on the crystal's structure and ground state.", "Another structure of this formula, one from the Materials Project in space group Imma, lies 31 meV per atom below the crystal.", "Without a U, the gap in r²SCAN of a compound with moments on an open d shell can be several times too narrow."]}, "run_times": {"this_property": ["r²SCAN single point, 8 runs (spin-polarised): from 15 s (14 atoms, 75 k-points) to 26 s (28 atoms, 36 k-points) on 16 vCPUs (AMD EPYC), summing to 2.7 min.", "r²SCAN single point, 4 runs (14 atoms, spin-polarised): from 15 s (75 k-points) to 30 s (60 k-points) on 4 vCPUs (AMD EPYC), summing to 88 s.", "UppASD, classical Heisenberg Monte Carlo temperature scan with the model's ground state (2 spins and 16 couplings per cell, supercells of some thousands of spins): 51 s on 16 vCPUs (AMD EPYC).", "Together these used 63 vCPU-minutes."]}}